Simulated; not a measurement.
{"formula": "Rh13Pt3", "space_group": "Amm2", "property": "relaxed structure and formation energy", "method": {"name": "r²SCAN", "program": "dft", "known_error": "On alloys and other crystals with few anions or none in our tests, it missed measured formation enthalpies by 0.05 eV per atom and volumes by 1.5% on average. Its competing phases and elements may have used any of our builds. Put on one zero, their energies agreed within 0.13 meV per atom in nine of ten, but about one magnetic run in fifty ended in another state."}, "notes": ["A learned potential took the relaxation's first steps, and DFT finished it. No distortion of lower symmetry was looked for, except any that an order of spins or orbitals brings, so the crystal may be unstable against one.", "The values with spin–orbit coupling rest on a further run, with no atom moved. All the others leave it out.", "The hull is built from a list of measured and predicted phases of these elements, in the same method. Most of those were relaxed by a learned potential and then loosely by DFT, which in a few left the potential's cell as it was.", "In our tests the cohesive energies of 22 transition metals missed by 0.4 eV per atom on average, and a compound carries its elements' errors in proportion.", "The states at the Fermi level are averaged over about 0.1 eV.", "A label such as Rh1 counts that element's sites, in the structure's order.", "The formation energy is relative to fcc Rh and fcc Pt.", "Our list of phases has no other structure of this formula, so none was compared."], "values": {"formation_energy_eV_per_atom": -0.015, "energy_above_hull_meV_per_atom": 3, "cohesive_energy_eV_per_atom": 5.5, "band_gap_eV": 0.0, "states_at_fermi_level_per_eV_per_atom": 1.32, "unenhanced_sommerfeld_coefficient_mJ_per_K2_per_mol_of_atoms": 3.11, "density_g_per_cm3": 14.25, "volume_Å3_per_atom": 14.01, "magnetic_order": "none", "formation_energy_with_spin_orbit_eV_per_atom": -0.018, "band_gap_with_spin_orbit_eV": 0.0, "states_at_fermi_level_with_spin_orbit_per_eV_per_atom": 1.32, "dimensions_of_bonding": 3, "is_polar": true, "nearest_neighbours_Å": {"Rh–Rh": 2.67, "Rh–Pt": 2.68}, "neighbours": {"Rh1, Rh2, Rh3 and Rh5": "10 Rh at 2.67 to 2.74 Å and 2 Pt at 2.71 to 2.72 Å [cuboctahedron]", "Rh4": "11 Rh at 2.67 to 2.72 Å and 1 Pt at 2.71 Å [cuboctahedron]", "Rh6": "8 Rh at 2.68 to 2.73 Å and 4 Pt (1 at 2.68 and 3 at 2.73 Å) [cuboctahedron]", "Rh7": "9 Rh at 2.69 to 2.72 Å and 3 Pt (1 at 2.69 and 2 at 2.72 Å) [cuboctahedron]", "Pt1": "10 Rh at 2.68 to 2.73 Å and 2 Pt at 2.74 Å [cuboctahedron]", "Pt2": "11 Rh at 2.69 to 2.73 Å and 1 Pt at 2.74 Å [cuboctahedron]"}, "lowest_mixture_of_other_formulas": [{"formula": "Rh5Pt", "space_group": "Cmmm", "share_of_atoms": 0.75, "formation_energy_eV_per_atom": -0.017, "structure_is_from": "Alexandria"}, {"formula": "Rh3Pt", "space_group": "I4/mmm", "share_of_atoms": 0.25, "formation_energy_eV_per_atom": -0.023, "structure_is_from": "the Materials Project"}], "energy_above_that_mixture_meV_per_atom": 3}, "structure": {"cell": {"a": 7.652, "b": 7.653, "c": 7.654}, "sites": [["Rh", "2a", 0, 0, 0], ["Rh", "2a", 0, 0, 0.4938], ["Rh", "2b", 0.5, 0, 0.4947], ["Rh", "4c", 0.2477, 0, 0.249], ["Rh", "4d", 0, 0.2473, 0.2471], ["Rh", "4e", 0.5, 0.2478, 0.2477], ["Rh", "8f", 0.2481, 0.2489, 0.4972], ["Pt", "2b", 0.5, 0, 1], ["Pt", "4c", 0.2479, 0, 0.7459]], "relaxed_in": "r²SCAN", "before_relaxation": {"source": "a calculated one from the Alexandria database", "space_group": "Amm2", "cell": {"a": 7.703, "b": 7.751, "c": 7.751}, "sites": [["Rh", "2a", 0, 0, 0], ["Rh", "2a", 0, 0, 0.4946], ["Rh", "2b", 0.5, 0, 0.4953], ["Rh", "4c", 0.2481, 0, 0.249], ["Rh", "4d", 0, 0.2475, 0.2475], ["Rh", "4e", 0.5, 0.2478, 0.248], ["Rh", "8f", 0.2485, 0.249, 0.4975], ["Pt", "2b", 0.5, 0, 0.9999], ["Pt", "4c", 0.2482, 0, 0.7465]]}}, "notes_on_the_results": {"notes": ["The relaxed crystal is itself among the listed phases, one from Alexandria.", "No lower state came from starting with parallel or opposed spins."]}, "run_times": {"relaxation_and_ground_state": ["The learned potential PET-MAD, first guess at the structure, which DFT may not use (16 atoms): 14 s on 4 vCPUs (AMD EPYC).", "r²SCAN single point, 15 runs (16 atoms): from 20 s (36 k-points, spin-polarised) to 3.6 min (150 k-points, spin-polarised, light settings) on 4 vCPUs, summing to 16 min.", "r²SCAN single point (16 atoms, 150 k-points, spin-polarised, light settings): 3 s on one H100 GPU.", "r²SCAN single point, 8 runs (16 atoms): from 10 s to 37 s (both of those: 150 k-points, spin-polarised, light settings) on 16 vCPUs, summing to 3.2 min.", "r²SCAN relaxation (16 atoms, 192 k-points, 5 steps): 20 s on 16 vCPUs (Intel Xeon).", "r²SCAN single point with band energies (16 atoms, 192 k-points, bands at 154 k-points): 4 s on one H100 GPU.", "r²SCAN single point with density of states (16 atoms, 108 k-points, 864-point k-mesh for the density of states): 74 s on 4 vCPUs (Intel Xeon 6975P-C).", "r²SCAN+SOC single point with density of states (16 atoms, 108 k-points, 864-point k-mesh for the density of states): 2.4 min on 16 vCPUs (Intel Xeon).", "Together these used 2.8 vCPU-hours and 7 s of an H100."]}}